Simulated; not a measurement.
{"formula": "CrPO4", "space_group": "Imma", "property": "electronic permittivity and Born charges", "method": {"name": "HSE06 perturbation theory, with the ions held, on the structure from r²SCAN+U (U = 1 eV on Cr), in its magnetic order", "program": "dft", "known_error": "In our tests of HSE06 on 15 magnetic insulators, beside four in which it gave no value or didn't finish, the electronic permittivity was typically 6% from the measured one, and no crystal's mean error was much over 10%, except in two compounds of Eu, whose values were 20 and 51% too high."}, "notes": ["The indices and the reflectance, at normal incidence, hold well below the gap and above the vibrations, and the polarisability is by Clausius and Mossotti's relation. A single permittivity is a mean over directions, and the single index and the reflectance follow from the mean electronic permittivity. The principal indices are listed lowest first, and the birefringence is their spread.", "Tensors have x along a and y in the plane of a and b, and a Born tensor is that of the atom at its site's listed position, with a row for each direction of the field. An element's sites are numbered in the structure's order.", "The structure's stability wasn't tested in HSE06.", "The remaining notes are on the crystal's structure and ground state.", "In our tests on oxides, the gap in r²SCAN with a U missed measured ones by 0.5 eV on average, and was about as often too wide as too narrow.", "r²SCAN+U can choose the wrong magnetic order, or give one to a crystal that really has none."], "structure": {"cell": {"a": 10.451, "b": 12.935, "c": 6.316}, "sites": [["Cr", "4a", 0, 0, 0], ["Cr", "8g", 0.25, 0.1343, 0.25], ["P", "4e", 0, 0.25, 0.0823], ["P", "8g", 0.25, 0.5732, 0.25], ["O", "8h", 0, 0.1506, 0.9563], ["O", "8i", 0.1223, 0.25, 0.2271], ["O", "16j", 0.1389, 0.0096, 0.2151], ["O", "16j", 0.224, 0.1362, 0.5557]], "relaxed_in": "r²SCAN+U (U = 1 eV on Cr)", "starting_structure": "a measured one from the Crystallography Open Database"}, "values": {"electronic_permittivity": 3.16, "refractive_index": 1.78, "principal_refractive_indices": [1.733, 1.782, 1.814], "birefringence": 0.081, "reflectance_below_the_gap": 0.078, "electronic_polarisability_Å3_per_formula_unit": 7.11, "electronic_permittivity_tensor": [[3.01, 0, 0], [0, 3.29, 0], [0, 0, 3.18]], "born_charges_e": [{"site": "Cr1", "mean": 3.51, "tensor": [[4.36, 0, 0], [0, 3.4, 0.18], [0, 0.41, 2.77]]}, {"site": "Cr2", "mean": 3.32, "tensor": [[2.45, 0, 0.25], [0, 3.72, 0], [0.26, 0, 3.78]]}, {"site": "P1", "mean": 4.11, "tensor": [[4.79, 0, 0], [0, 4.56, 0], [0, 0, 2.97]]}, {"site": "P2", "mean": 3.8, "tensor": [[3.03, 0, 0.29], [0, 3.69, 0], [0.27, 0, 4.68]]}, {"site": "O1", "mean": -1.85, "tensor": [[-1.29, 0, 0], [0, -3.2, -0.69], [0, -0.55, -1.06]]}, {"site": "O2", "mean": -1.95, "tensor": [[-2.65, 0, -0.84], [0, -2.11, 0], [-0.69, 0, -1.09]]}, {"site": "O3", "mean": -1.79, "tensor": [[-2.19, 0.14, -0.74], [0.01, -1.78, -0.09], [-0.84, 0.01, -1.41]]}, {"site": "O4", "mean": -1.77, "tensor": [[-0.86, 0.01, 0.04], [0.07, -1.26, 0.59], [-0.02, 0.71, -3.18]]}]}, "ground_state": {"method": "r²SCAN+U", "program": "dft", "energy_above_hull_meV_per_atom": 0, "magnetic_order": "antiferromagnetic"}, "run_times": {"this_property": ["HSE06 single point (72 atoms, 8 k-points, spin-polarised): 2.4 min on 16 vCPUs (AMD EPYC).", "HSE06 DFPT permittivity and Born charges with their ground state (72 atoms, 8 k-points, further k-points of its own for the field's response, spin-polarised): 21 min on 32 vCPUs (AMD EPYC).", "Together these used 12 vCPU-hours."]}}